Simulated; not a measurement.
{"material": "amorphous Sn₅₆Ga₂₄Zn₂₀ oxide", "family": "amorphous oxide semiconductors", "design": {"base": "Sn", "second": "Ga", "second_percent": 24, "third": "Zn", "third_percent": 20, "fourth": null, "fourth_percent": 0}, "nominal_atomic_percent": {"Ga": 8.96, "O": 62.69, "Sn": 20.9, "Zn": 7.46}, "method": "One cell of this glass, which learned potentials quenched from the melt and DFT then relaxed. One cell's values scatter about the glass's. Springs kept the hot anions from pairing. So fast a quench leaves more disorder than a real glass has, and the composition may really crystallise or unmix. VASP then calculated the cells in r²SCAN+rVV10 at one k-point, without spin. A cell counts as relaxed if no force is over 0.15 eV/Å. A learned potential proposes how the ions follow a strain or a field, and directions in which it slides are pinned. That can leave one cell's modulus a fifth too high. The moduli are Voigt's averages, an upper bound. Neighbours are counted within 1.32 times the cation's usual distance to its three nearest anions, and their means are over the cations. The mean bond length averages each kind of bond's median. The formation energy is from the elements' crystals and molecules, whose runs had their own cutoff and k-meshes, with no correction. The electrons' responses are plain r²SCAN's. The spectrum is of independent electrons on a finer mesh, with the empty bands raised by HSE06's shift. Tauc's line is fitted where α is 30,000 to 200,000 per cm, and no gap is given where it ends well below the cells' lowest transitions. The index is at 633 nm, from ε∞ in a finite field, with that spectrum's dispersion.", "check_against_measurements": {"summary": "Against measurements on dense films and bulk glasses of oxides and oxynitrides, this method's mean error, and its root-mean-square error in a change, were: density 1% low and 5% (45 cases); Young's modulus 18% low and 21% (29 cases); index 1% high and 3% (34 cases); dielectric constant κ 3% low and 37% (76 cases); Tauc gap 13% low and 23% (31 cases, and 1 with no value). Over amorphous materials of all sorts, they were 1% high and 2% for 50 bond lengths, and 1% high and 13% for 53 coordination numbers. No formation energy or thermal conductivity was compared.", "properties": {"density": {"bar": "met", "least_change_taken_as_resolved": "12%"}, "Young's modulus": {"bar": "missed, with an error in a change of 21% (23% among films), against a bar of 11% and 64% for predicting no change", "least_change_taken_as_resolved": "26%"}, "refractive index": {"bar": "missed, with an error in a change of 4.1% among films, against a bar of 3.5% and 19% for predicting no change", "least_change_taken_as_resolved": "7%"}, "dielectric constant κ": {"bar": "missed, with an error in a change of 37% (45% among films), against a bar of 15% and 90% for predicting no change", "least_change_taken_as_resolved": "57%"}, "mean bond length": {"bar": "missed, with an error in a change of 2.7% among films, against a bar of 2% and 22% for predicting no change", "least_change_taken_as_resolved": "4%"}, "mean coordination number": {"bar": "missed, with an error in a change of 13% (15% among films), against a bar of 10% and 69% for predicting no change", "least_change_taken_as_resolved": "17%"}}}, "atoms_in_the_cell": {"Ga": 8, "O": 62, "Sn": 21, "Zn": 8}, "density_g_per_cm3": 6.241, "youngs_modulus_gpa": 119.013, "mean_coordination": 5.297, "mean_bond_length_angstrom": 2.019, "formation_energy_ev_per_atom": -1.79, "bulk_modulus_gpa": 118.447, "shear_modulus_gpa": 44.657, "failures": [], "structure_from_the_learned_potential": {"cubic_cell_side_angstrom": 10.68, "positions_angstrom": {"Ga": [[2.969, 6.344, 6.174], [1.344, 9.433, 8.381], [3.243, 3.659, 9.458], [2.569, 5.482, 1.462], [1.132, 2.22, 7.742], [7.367, 0.51, 0.305], [4.29, 8.626, 0.994], [5.351, 1.648, 9.166]], "O": [[6.59, 2.053, 2.744], [8.41, 10.481, 6.645], [8.605, 0.236, 9.503], [9.434, 3.822, 2.159], [0.772, 0.599, 8.688], [0.946, 4.863, 0.808], [7.359, 5.522, 6.384], [5.214, 3.773, 6.028], [6.568, 8.187, 3.995], [8.739, 7.575, 5.42], [8.263, 6.59, 2.721], [6.65, 5.786, 9.181], [5.266, 1.061, 7.375], [6.488, 4.621, 0.842], [8.971, 1.069, 1.272], [2.878, 9.735, 0.336], [4.332, 2.135, 4.295], [2.985, 7.756, 5.016], [7.78, 8.497, 0.056], [9.535, 3.002, 9.731], [1.209, 3.143, 3.88], [1.646, 1.014, 2.621], [2.441, 1.868, 6.534], [5.162, 6.209, 4.63], [0.822, 5.944, 3.116], [6.197, 0.156, 4.785], [3.632, 5.119, 10.561], [4.212, 9.45, 2.718], [9.464, 4.628, 4.912], [0.591, 8.791, 6.709], [6.495, 10.18, 1.63], [0.547, 0.229, 4.933], [0.319, 10.327, 0.818], [5.625, 7.344, 1.688], [1.111, 2.206, 0.339], [2.828, 4.791, 5.188], [9.783, 5.404, 7.891], [7.792, 2.554, 5.542], [9.128, 5.504, 10.577], [3.823, 4.401, 2.36], [6.084, 10.572, 9.571], [2.801, 7.327, 1.455], [3.091, 9.404, 7.849], [1.627, 3.77, 8.633], [7.39, 3.514, 8.082], [3.171, 10.478, 4.999], [3.525, 1.789, 9.794], [4.733, 7.876, 9.998], [8.658, 9.564, 3.365], [8.956, 8.162, 8.323], [4.892, 3.558, 8.695], [10.19, 7.605, 1.166], [4.243, 6.33, 7.48], [6.635, 2.238, 10.493], [10.286, 2.611, 6.789], [6.746, 4.418, 3.723], [9.488, 1.56, 3.851], [6.327, 8.784, 7.071], [0.878, 9.058, 3.045], [4.302, 1.518, 1.62], [0.828, 8.207, 9.611], [1.014, 6.224, 6.227]], "Sn": [[5.794, 4.959, 7.554], [2.603, 0.957, 0.781], [5.436, 6.149, 0.043], [7.276, 6.23, 4.494], [1.247, 8.526, 0.929], [1.61, 9.168, 4.921], [5.91, 1.92, 5.764], [7.537, 9.609, 8.451], [4.572, 4.347, 4.183], [0.808, 4.868, 4.742], [9.996, 7.186, 6.949], [8.813, 4.011, 6.762], [8.185, 2.998, 3.487], [2.215, 1.534, 4.535], [10.262, 0.034, 2.764], [5.311, 0.453, 2.98], [7.503, 8.401, 2.019], [7.579, 9.329, 5.278], [10.186, 1.147, 10.283], [9.932, 5.752, 1.823], [7.776, 4.009, 10.043]], "Zn": [[9.298, 7.482, 10.082], [4.645, 8.26, 8.098], [5.468, 3.103, 1.443], [0.105, 4.575, 9.625], [4.552, 7.887, 3.826], [9.611, 1.071, 5.785], [3.57, 0.263, 6.908], [0.597, 3.066, 2.007]]}}, "structure_relaxed_by_dft": {"cubic_cell_side_angstrom": 10.67, "positions_angstrom": {"Ga": [[2.969, 6.339, 6.177], [1.349, 9.424, 8.37], [3.237, 3.666, 9.458], [2.551, 5.481, 1.49], [1.147, 2.223, 7.729], [7.354, 0.499, 0.312], [4.285, 8.629, 0.986], [5.341, 1.644, 9.164]], "O": [[6.58, 2.046, 2.739], [8.398, 10.477, 6.642], [8.593, 0.258, 9.474], [9.41, 3.814, 2.15], [0.777, 0.597, 8.676], [0.935, 4.862, 0.795], [7.356, 5.523, 6.38], [5.209, 3.765, 6.039], [6.558, 8.18, 3.991], [8.734, 7.572, 5.414], [8.255, 6.577, 2.718], [6.649, 5.789, 9.182], [5.284, 1.05, 7.37], [6.479, 4.619, 0.851], [8.963, 1.06, 1.273], [2.867, 9.727, 0.314], [4.334, 2.132, 4.292], [2.979, 7.743, 5.003], [7.775, 8.513, 0.057], [9.527, 3.005, 9.723], [1.206, 3.138, 3.868], [1.643, 1.001, 2.614], [2.461, 1.873, 6.519], [5.158, 6.205, 4.636], [0.84, 5.918, 3.105], [6.201, 0.154, 4.779], [3.619, 5.126, 10.567], [4.184, 9.45, 2.708], [9.451, 4.631, 4.899], [0.59, 8.786, 6.7], [6.479, 10.167, 1.648], [0.564, 0.236, 4.95], [0.317, 10.317, 0.799], [5.624, 7.337, 1.698], [1.107, 2.21, 0.331], [2.829, 4.778, 5.188], [9.776, 5.4, 7.888], [7.79, 2.552, 5.543], [9.105, 5.507, 10.571], [3.822, 4.395, 2.37], [6.065, 10.547, 9.567], [2.795, 7.33, 1.465], [3.095, 9.382, 7.826], [1.627, 3.784, 8.613], [7.387, 3.51, 8.079], [3.186, 10.465, 4.977], [3.509, 1.784, 9.775], [4.73, 7.869, 9.986], [8.653, 9.548, 3.359], [8.944, 8.16, 8.314], [4.898, 3.562, 8.708], [10.177, 7.599, 1.168], [4.246, 6.322, 7.484], [6.63, 2.232, 10.492], [10.292, 2.624, 6.767], [6.738, 4.41, 3.727], [9.48, 1.543, 3.852], [6.329, 8.77, 7.054], [0.868, 9.049, 3.039], [4.289, 1.52, 1.615], [0.843, 8.173, 9.591], [1.011, 6.22, 6.222]], "Sn": [[5.795, 4.96, 7.555], [2.593, 0.954, 0.774], [5.423, 6.141, 0.051], [7.271, 6.223, 4.49], [1.241, 8.517, 0.919], [1.615, 9.162, 4.91], [5.91, 1.916, 5.759], [7.527, 9.605, 8.444], [4.576, 4.339, 4.192], [0.81, 4.855, 4.745], [9.987, 7.183, 6.944], [8.806, 4.008, 6.756], [8.177, 2.983, 3.486], [2.215, 1.531, 4.524], [10.246, 0.031, 2.751], [5.289, 0.455, 2.987], [7.489, 8.389, 2.017], [7.572, 9.322, 5.272], [10.172, 1.15, 10.266], [9.918, 5.744, 1.819], [7.765, 4.003, 10.041]], "Zn": [[9.276, 7.468, 10.067], [4.652, 8.249, 8.087], [5.453, 3.104, 1.446], [0.103, 4.583, 9.608], [4.543, 7.882, 3.815], [9.615, 1.065, 5.794], [3.583, 0.256, 6.892], [0.588, 3.068, 1.995]]}}, "run_times": ["melt and quench on the learned potential PET-MAD-S 1.6 (with VASP's single points, to correct its pressure), 6 runs (99 to 102 atoms): 3,159 to 7,843 s each on 16 vCPUs (AMD EPYC, Intel Xeon).", "r²SCAN+rVV10 relaxation in VASP, 6 runs (99 to 102 atoms): 786 to 3,382 s each on 16 vCPUs (AMD EPYC, Intel Xeon).", "r²SCAN response to a field in VASP, 4 runs (99 to 102 atoms): 1,717 to 3,517 s each on 16 vCPUs (AMD EPYC, Intel Xeon).", "r²SCAN+rVV10 force constants in VASP, 4 runs (99 to 102 atoms): 1,674 to 2,836 s each on 16 vCPUs (AMD EPYC, Intel Xeon).", "r²SCAN+rVV10 elastic constants in VASP, 6 runs (99 to 102 atoms): 2,384 to 3,525 s each on 16 vCPUs (AMD EPYC, Intel Xeon).", "HSE06 levels in VASP, 4 runs (99 to 102 atoms): 243 to 422 s each on 16 vCPUs (AMD EPYC, Intel Xeon).", "r²SCAN optical spectrum in VASP, 4 runs (99 to 102 atoms): 2,319 to 2,444 s each on 16 vCPUs (AMD EPYC)."]}